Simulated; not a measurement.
{"formula": "Rh(SH)S", "space_group": "R3m", "property": "effective masses", "method": {"name": "r²SCAN+rVV10 without spin–orbit coupling or phonons, as the bare bands' conductivity masses, averaged over each edge's carriers at 300 K", "program": "The DFT code and BoltzTraP2 26.3.1", "known_error": "We have no test on the edges of a gap that may lie between d levels, whose masses depend strongly on the functional."}, "notes": ["A carrier's mass is the harmonic mean over directions.", "The distance to the next band is the least at one k-point, among the states within 0.1 eV of the edge.", "Coordinates of k are in the reciprocal axes of the conventional cell.", "The remaining notes are on the crystal's structure and ground state.", "The gap in r²SCAN+rVV10 is typically 20 to 30% too narrow, by our tests."], "caution": "Some of these results are doubtful; see the notes after them.", "structure": {"cell": {"a": 3.575, "c": 17.444}, "sites": [["Rh", "3a", 0, 0, 0], ["H", "3a", 0, 0, 0.4769], ["S", "3a", 0, 0, 0.3964], ["S", "3a", 0, 0, 0.597]], "relaxed_in": "r²SCAN+rVV10", "starting_structure": "a calculated one from the Alexandria database"}, "values": {"electron_mass_mₑ": 0.52, "electron_masses_by_direction_mₑ": {"in the ab plane": 0.52, "along c": 0.51}, "electron_density_of_states_mass_mₑ": 1.7, "effective_density_of_conduction_states_at_300_K_per_cm3": 5.5e+19, "conduction_bottom_at": "near k = (0, 0.28, 0.9)", "distance_to_the_next_conduction_band_eV": 1.32, "hole_mass_mₑ": 1.4, "hole_masses_by_direction_mₑ": {"in the ab plane": 1.2, "along c": 1.9}, "hole_density_of_states_mass_mₑ": 5.7, "effective_density_of_valence_states_at_300_K_per_cm3": 3.4e+20, "valence_top_at": "near k = (0, 0.15, 1.31)", "distance_to_the_next_valence_band_eV": 0.33}, "ground_state": {"method": "r²SCAN+rVV10", "program": "dft", "energy_above_hull_meV_per_atom": 56, "magnetic_order": "none"}, "notes_on_the_results": {"notes": ["The gap of these bands, 1.25 eV, is well under HSE06's with spin–orbit coupling, 2.21, but HSE06 can overstate the gaps of such compounds, so either may be the nearer."]}, "run_times": {"this_property": ["r²SCAN+rVV10 single point with band energies, 6 runs (4 atoms, 196 k-points): from 6 s (bands at 1 k-point) to 17 s (bands at 320 k-points) on 4 vCPUs (Intel Xeon), summing to 68 s.", "BoltzTraP2, band interpolation and Boltzmann transport (4 atoms, 3 bands, 597 irreducible k-points): 7 s on 4 vCPUs (AMD EPYC).", "Together these used 5.0 vCPU-minutes."]}}